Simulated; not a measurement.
{"formula": "MgMnSb", "space_group": "Pnma", "property": "relaxed structure and formation energy", "method": {"name": "r²SCAN", "program": "dft", "known_error": "On magnetic metals in our tests, it missed measured formation enthalpies by 0.08 eV per atom and volumes by 2% on average. Its competing phases and elements may have used any of our builds. Put on one zero, their energies agreed within 0.13 meV per atom in nine of ten, but about one magnetic run in fifty ended in another state."}, "notes": ["The values with spin–orbit coupling rest on a further run, with no atom moved and the spins started along c. All the others leave it out.", "The hull is built from a list of measured and predicted phases of these elements, in the same method. Most of those were relaxed by a learned potential and then loosely by DFT, which in a few left the potential's cell as it was.", "In our tests the cohesive energies of 22 transition metals missed by 0.4 eV per atom on average, and a compound carries its elements' errors in proportion.", "The states at the Fermi level are averaged over about 0.1 eV.", "Our list of phases has no other structure of this formula, so none was compared.", "r²SCAN can give a metal moments that are too large, or that the real one lacks, and can choose the wrong order.", "r²SCAN's large moments on Mn made several metals' volumes over 5% too large in our tests."], "structure": {"cell": {"a": 7.547, "b": 4.299, "c": 7.773}, "sites": [["Mg", "4c", 0.0234, 0.25, 0.1938], ["Mn", "4c", 0.1118, 0.25, 0.5583], ["Sb", "4c", 0.2421, 0.25, 0.8878]], "relaxed_in": "r²SCAN", "before_relaxation": {"source": "a guess, made by putting other elements into a known structure and scaling its cell", "space_group": "Pnma", "cell": {"a": 7.016, "b": 4.287, "c": 7.625}, "sites": [["Mg", "4c", 0.0107, 0.25, 0.1857], ["Mn", "4c", 0.1551, 0.25, 0.567], ["Sb", "4c", 0.2833, 0.25, 0.8882]]}}, "values": {"formation_energy_eV_per_atom": -0.285, "energy_above_hull_meV_per_atom": 62, "cohesive_energy_eV_per_atom": 2.78, "band_gap_eV": 0.0, "states_at_fermi_level_per_eV_per_atom": 0.46, "unenhanced_sommerfeld_coefficient_mJ_per_K2_per_mol_of_atoms": 1.09, "density_g_per_cm3": 5.29, "volume_Å3_per_atom": 21.02, "magnetic_order": "antiferromagnetic", "kind_of_order_is_decided_in_this_method": true, "net_moment_μB_per_formula_unit": 0.0, "formation_energy_with_spin_orbit_eV_per_atom": -0.283, "band_gap_with_spin_orbit_eV": 0.0, "states_at_fermi_level_with_spin_orbit_per_eV_per_atom": 0.46, "dimensions_of_bonding": 3, "is_polar": false, "nearest_neighbours_Å": {"Mn–Sb": 2.74, "Mg–Sb": 2.9}, "neighbours": {"Mg": "5 Sb (1 at 2.90, 2 at 3.01 and 2 at 3.17 Å) and 3 Mn (1 at 2.91 and 2 at 3.06 Å)", "Mn": "4 Sb (1 at 2.74, 2 at 2.76 and 1 at 2.82 Å), 2 Mn at 2.88 Å and 3 Mg (1 at 2.91 and 2 at 3.06 Å)", "Sb": "4 Mn (1 at 2.74, 2 at 2.76 and 1 at 2.82 Å) and 5 Mg (1 at 2.90, 2 at 3.01 and 2 at 3.17 Å)"}, "shortest_distances_of_other_pairs_Å": {"Mg–Mg": 3.72}, "lowest_mixture_of_other_formulas": [{"formula": "Mg3Sb2", "space_group": "Ia-3", "share_of_atoms": 0.556, "formation_energy_eV_per_atom": -0.517, "structure_is_from": "the Materials Project"}, {"formula": "Mn3Sb", "space_group": "Cmcm", "share_of_atoms": 0.444, "formation_energy_eV_per_atom": -0.133, "structure_is_by_analogy": true}], "energy_above_that_mixture_meV_per_atom": 62}, "notes_on_the_results": {"notes": ["DFT reaches this structure both by itself and after a learned potential has taken the relaxation's first steps. No distortion of lower symmetry was looked for, except any that an order of spins or orbitals brings, so the crystal may be unstable against one.", "The formation energy is relative to hcp Mg, antiferromagnetic δ-Mn (lower in r²SCAN than its usual form) and rhombohedral Sb.", "The Mg₃Sb₂ in the mixture lies 21 meV per atom below its usual form, which is in space group P-3m1 (COD 1539534)."]}, "run_times": {"relaxation_and_ground_state": ["The learned potential PET-OMat, first guess at the structure, which DFT may not use (12 atoms): 7 s on 4 vCPUs (AMD EPYC).", "r²SCAN single point, 2 runs (12 atoms, 54 k-points, spin-polarised): 21 to 22 s each on 4 vCPUs (AMD EPYC).", "r²SCAN single point, 22 runs (spin-polarised): from 9 s (12 atoms, 168 k-points, light settings) to 25 s (24 atoms, 96 k-points, light settings) on 16 vCPUs (AMD EPYC), summing to 5.5 min.", "r²SCAN relaxation, 5 runs (spin-polarised): from 9 s (12 atoms, 60 k-points, 2 steps) to 90 s (24 atoms, 96 k-points, 6 steps) on 16 vCPUs (AMD EPYC), summing to 3.0 min.", "r²SCAN single point with band energies (12 atoms, 350 k-points, bands at 252 k-points, spin-polarised): 42 s on 16 vCPUs (AMD EPYC).", "r²SCAN single point with density of states (12 atoms, 108 k-points, 864-point k-mesh for the density of states, spin-polarised): 13 s on 16 vCPUs (AMD EPYC).", "r²SCAN+SOC single point with density of states (12 atoms, 108 k-points, 864-point k-mesh for the density of states): 74 s on 16 vCPUs (AMD EPYC).", "Together these used 2.9 vCPU-hours."]}}